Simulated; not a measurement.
{"formula": "Zn3BeTe4", "space_group": "I-42m", "property": "infrared spectrum", "method": {"name": "r²SCAN+rVV10, from the harmonic vibrations at Γ and the Born charges, with the response to a field in r²SCAN", "program": "dft", "known_error": "In our tests of r²SCAN on 200 measured infrared and Raman lines of 41 crystals, half of the frequencies were within 1.6% and nine in ten within 7%, soft ones worst, but no intensity was compared with a measurement."}, "notes": ["By symmetry, the optical modes are 2A1 + 2B1, seen in Raman spectra alone; 4B2 + 6E, seen in both Raman and infrared spectra; and A2, seen in neither.", "Only a few kinds of bond are examined in naming a mode's motion, so it may also stretch others.", "The lines are at their harmonic, transverse frequencies. Stability away from Γ wasn't calculated. Intensities are areas, averaged over directions and for a mole of the formula as it's written. A relative one has the largest as 100, and is null where symmetry forbids the line. Brackets give the direction of the field that is absorbed. Only the main shares of the kinetic energy are given.", "The values leave out spin–orbit coupling.", "The remaining notes are on the crystal's structure and ground state.", "The gap in r²SCAN+rVV10 is typically 20 to 30% too narrow, by our tests.", "With spin–orbit coupling a gap in r²SCAN+rVV10 is usually too narrow, so it needn't be nearer the real one than the gap without."], "structure": {"cell": {"a": 5.972, "c": 11.918}, "sites": [["Zn", "2a", 0, 0, 0], ["Zn", "4d", 0, 0.5, 0.25], ["Be", "2b", 0, 0, 0.5], ["Te", "8i", 0.2368, 0.2368, 0.3802]], "relaxed_in": "r²SCAN+rVV10", "starting_structure": "a calculated one from the Alexandria database"}, "values": {"infrared_active_lines": 10, "strongest_line_cm-1": 421, "its_intensity_km_per_mol": 598, "total_intensity_km_per_mol": 1601, "highest_polar_longitudinal_frequency_cm-1": 448, "lines": [{"frequency_cm-1": 62, "symmetry": "E (⊥ c)", "relative_intensity": 0, "raman_active": true, "kinetic_energy": "Te 58%, Zn 42%"}, {"frequency_cm-1": 76, "symmetry": "B1", "relative_intensity": null, "raman_active": true, "kinetic_energy": "Zn 54%, Te 46%"}, {"frequency_cm-1": 89, "symmetry": "E (⊥ c)", "relative_intensity": 2, "raman_active": true, "kinetic_energy": "Te 67%, Zn 31%"}, {"frequency_cm-1": 89, "symmetry": "B2 (∥ c)", "relative_intensity": 1, "raman_active": true, "kinetic_energy": "Te 59%, Zn 38%"}, {"frequency_cm-1": 133, "symmetry": "A1", "relative_intensity": null, "raman_active": true, "kinetic_energy": "Te 100%"}, {"frequency_cm-1": 136, "symmetry": "A2", "relative_intensity": null, "raman_active": false, "kinetic_energy": "Te 100%"}, {"frequency_cm-1": 149, "symmetry": "A1", "relative_intensity": null, "raman_active": true, "kinetic_energy": "Te 100%"}, {"frequency_cm-1": 174, "symmetry": "E (⊥ c)", "relative_intensity": 20, "raman_active": true, "kinetic_energy": "Zn 82%, Te 17%", "motion": "stretches Zn–Te"}, {"frequency_cm-1": 177, "symmetry": "B2 (∥ c)", "relative_intensity": 13, "raman_active": true, "kinetic_energy": "Zn 51%, Te 49%", "motion": "stretches Zn–Te"}, {"frequency_cm-1": 181, "symmetry": "E (⊥ c)", "relative_intensity": 1, "raman_active": true, "kinetic_energy": "Zn 57%, Te 43%", "motion": "stretches Zn–Te"}, {"frequency_cm-1": 184, "symmetry": "E (⊥ c)", "relative_intensity": 56, "raman_active": true, "kinetic_energy": "Zn 60%, Te 40%", "motion": "stretches Zn–Te"}, {"frequency_cm-1": 188, "symmetry": "B2 (∥ c)", "relative_intensity": 28, "raman_active": true, "kinetic_energy": "Zn 82%, Te 18%", "motion": "stretches Zn–Te"}, {"frequency_cm-1": 196, "symmetry": "B1", "relative_intensity": null, "raman_active": true, "kinetic_energy": "Te 54%, Zn 46%", "motion": "stretches Zn–Te"}, {"frequency_cm-1": 421, "symmetry": "E (⊥ c)", "relative_intensity": 100, "raman_active": true, "kinetic_energy": "Be 96%", "motion": "stretches Be–Te"}, {"frequency_cm-1": 437, "symmetry": "B2 (∥ c)", "relative_intensity": 46, "raman_active": true, "kinetic_energy": "Be 96%", "motion": "stretches Be–Te"}]}, "ground_state": {"method": "r²SCAN+rVV10", "program": "dft", "energy_above_hull_meV_per_atom": 6, "magnetic_order": "none"}, "notes_on_the_results": {"notes": ["The Born charges, as means over directions and each element's atoms, are 1.97 for Zn, 1.53 for Be and −1.86 for Te."]}, "run_times": {"this_property": ["r²SCAN+rVV10 finite-difference Γ-point phonons with their ground state (8 atoms, 75 k-points): 34 s on 16 vCPUs (AMD EPYC).", "r²SCAN DFPT permittivity and Born charges with their ground state (8 atoms, 75 k-points, 7×7×7 k-mesh for the density and further k-points of its own for the field's response): 2.1 min on 4 vCPUs (AMD EPYC).", "Together these used 18 vCPU-minutes."]}}